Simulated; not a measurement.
{"formula": "Ba2In4GaSn3", "space_group": "P-4m2", "property": "electric field gradients and quadrupole couplings", "method": {"name": "r²SCAN", "program": "dft", "known_error": "In our tests on 74 crystals, 83 quadrupole couplings of various elements lay typically 10% from the measured ones, and within 25% four times in five, though small ones can be far off."}, "notes": ["The gradients are for atoms at rest. Vzz is the tensor's principal value of largest size. A coupling is the size of eQVzz/h, for the isotope's tabulated quadrupole moment Q (Stone, IAEA, INDC(NDS)-0833, 2021). A site's number counts its element's sites in the structure's order.", "Spin–orbit coupling is left out, which can move the gradients at and beside In and Sn. In our tests it moved some heavy elements' by next to nothing, and Bi's in Bi₂Se₃ by over half.", "The remaining notes are on the crystal's structure and ground state.", "r²SCAN puts grey tin, the reference for Sn, about 0.1 eV per atom too far below white tin, the metal (against the real difference in Mehl et al., arXiv:2010.07168). So a metal's formation energy can be about 0.1 eV too high for each Sn atom, as our fit to measured intermetallics also finds, with a wide scatter. That changes its energy above the hull only where elemental Sn is a competing phase."], "values": {"sites": {"Ba": {"Vzz_1e21_V_per_m2": 0.43, "asymmetry": 0.26, "isotope": "137Ba", "quadrupole_coupling_size_MHz": 2.43, "highest_NQR_line_MHz": 1.23}, "In1": {"Vzz_1e21_V_per_m2": -5.56, "asymmetry": 0.0, "isotope": "115In", "quadrupole_coupling_size_MHz": 104, "highest_NQR_line_MHz": 17.3}, "In2": {"Vzz_1e21_V_per_m2": -5.32, "asymmetry": 0.0, "isotope": "115In", "quadrupole_coupling_size_MHz": 99.4, "highest_NQR_line_MHz": 16.6}, "In3": {"Vzz_1e21_V_per_m2": 2.25, "asymmetry": 0.14, "isotope": "115In", "quadrupole_coupling_size_MHz": 42.1, "highest_NQR_line_MHz": 7.0}, "Ga": {"Vzz_1e21_V_per_m2": -5.7, "asymmetry": 0.0, "Vzz_axis": "along c", "isotope": "69Ga", "quadrupole_coupling_size_MHz": 23.6, "highest_NQR_line_MHz": 11.8}, "Sn1": {"Vzz_1e21_V_per_m2": -16.5, "asymmetry": 0.0}, "Sn2": {"Vzz_1e21_V_per_m2": -2.5, "asymmetry": 0.06}}}, "structure": {"cell": {"a": 5.24, "c": 11.133}, "sites": [["Ba", "2g", 0, 0.5, 0.2616], ["In", "1a", 0, 0, 0], ["In", "1b", 0.5, 0.5, 0], ["In", "2g", 0, 0.5, 0.6151], ["Ga", "1c", 0.5, 0.5, 0.5], ["Sn", "1d", 0, 0, 0.5], ["Sn", "2g", 0, 0.5, 0.8721]], "relaxed_in": "r²SCAN", "starting_structure": "a calculated one from the Alexandria database"}, "ground_state": {"method": "r²SCAN", "program": "dft", "energy_above_hull_meV_per_atom": 36, "magnetic_order": "none"}, "notes_on_the_results": {"notes": ["By Löwdin's projections, Ga's p orbital along the axis of Vzz holds 0.79 electrons, and the two across it 0.61 each on average. These counts move charge from anions to cations, so they compare only between sites with like neighbours, and to about 0.03 electron. In our tests an imbalance of under 0.2 electron followed the gradient poorly.", "At Ba, In1, In2, In3, Sn1 and Sn2, a coarser mesh of k-points may change the gradient by up to a quarter, or by 0.04 × 10²¹ V/m² where it is small."]}, "run_times": {"this_property": ["r²SCAN single point with electric field gradients (10 atoms, 1,210 k-points): 31 s on 16 vCPUs (AMD EPYC).", "r²SCAN single point with electric field gradients (10 atoms, 576 k-points): 61 s on 4 vCPUs (AMD EPYC).", "r²SCAN single point (10 atoms, 294 k-points): 40 s on 4 vCPUs (AMD EPYC).", "Together these used 15 vCPU-minutes."]}}